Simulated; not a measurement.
{"formula": "Ba8AlSn2", "space_group": "C2/m", "property": "relaxed structure and formation energy", "method": {"name": "r²SCAN", "program": "dft", "known_error": "On alloys and other crystals with few anions or none in our tests, it missed measured formation enthalpies by 0.05 eV per atom and volumes by 1.5% on average. Its competing phases and elements may have used any of our builds. Put on one zero, their energies agreed within 0.13 meV per atom in nine of ten, but about one magnetic run in fifty ended in another state."}, "notes": ["A learned potential took the relaxation's first steps, and DFT finished it. No distortion of lower symmetry was looked for, except any that an order of spins or orbitals brings, so the crystal may be unstable against one.", "The hull is built from a list of measured and predicted phases of these elements, in the same method. Most of those were relaxed by a learned potential and then loosely by DFT, which in a few left the potential's cell as it was.", "A label such as Ba1 counts that element's sites, in the structure's order.", "The formation energy is relative to bcc Ba, fcc Al and grey Sn.", "Our list of phases has no other structure of this formula, so none was compared.", "r²SCAN puts grey tin, the reference for Sn, about 0.1 eV per atom too far below white tin, the metal (against the real difference in Mehl et al., arXiv:2010.07168). So a metal's formation energy can be about 0.1 eV too high for each Sn atom, as our fit to measured intermetallics also finds, with a wide scatter. That changes its energy above the hull only where elemental Sn is a competing phase."], "caution": "Some of these results are doubtful; see the notes after them.", "values": {"formation_energy_eV_per_atom": -0.426, "energy_above_hull_meV_per_atom": 41, "cohesive_energy_eV_per_atom": 2.83, "band_gap_eV": 0.0, "states_at_fermi_level_per_eV_per_atom": 0.29, "unenhanced_sommerfeld_coefficient_mJ_per_K2_per_mol_of_atoms": 0.69, "density_g_per_cm3": 4.43, "volume_Å3_per_atom": 46.48, "magnetic_order": "antiferromagnetic", "kind_of_order_is_decided_in_this_method": true, "net_moment_μB_per_formula_unit": 0.0, "dimensions_of_bonding": 3, "is_polar": false, "nearest_neighbours_Å": {"Ba–Sn": 3.49, "Ba–Al": 3.55}, "neighbours": {"Ba1": "1 Al at 3.68 Å, 2 Sn at 4.04 Å and 10 Ba at 4.08 to 4.58 Å", "Ba2": "1 Al at 3.60 Å, 3 Sn (1 at 3.62 and 2 at 3.69 Å) and 7 Ba at 3.94 to 4.57 Å", "Ba3": "3 Sn (1 at 3.49 and 2 at 3.72 Å) and 8 Ba at 3.94 to 4.42 Å", "Ba4": "2 Al at 3.55 Å, 1 Sn at 3.69 Å and 8 Ba at 3.88 to 4.72 Å", "Al": "8 Ba (4 at 3.55, 2 at 3.60 and 2 at 3.68 Å) [cube]", "Sn": "9 Ba at 3.49 to 4.04 Å [1 more Ba at 4.70 Å]"}, "lowest_mixture_of_other_formulas": [{"formula": "Ba2Sn", "space_group": "Pnma", "share_of_atoms": 0.545, "formation_energy_eV_per_atom": -0.769, "structure_is_from": "the Materials Project"}, {"formula": "Ba", "share_of_atoms": 0.291}, {"formula": "Ba4Al5", "space_group": "P6_3/mmc", "share_of_atoms": 0.164, "formation_energy_eV_per_atom": -0.292, "structure_is_from": "the Materials Project"}], "energy_above_that_mixture_meV_per_atom": 41}, "structure": {"cell": {"a": 21.688, "b": 5.953, "c": 8.167, "beta": 104.13}, "sites": [["Ba", "4i", 0.0932, 0, 0.4413], ["Ba", "4i", 0.1609, 0, 0.9532], ["Ba", "4i", 0.2921, 0, 0.695], ["Ba", "4i", 0.4682, 0, 0.2025], ["Al", "2a", 0, 0, 0], ["Sn", "4i", 0.3076, 0, 0.2796]], "relaxed_in": "r²SCAN", "before_relaxation": {"source": "a calculated one from the Alexandria database", "space_group": "C2/m", "cell": {"a": 21.671, "b": 5.973, "c": 8.179, "beta": 106.2}, "sites": [["Ba", "4i", 0.0941, 0, 0.4387], ["Ba", "4i", 0.1602, 0, 0.9531], ["Ba", "4i", 0.2928, 0, 0.6975], ["Ba", "4i", 0.4709, 0, 0.2067], ["Al", "2a", 0, 0, 0], ["Sn", "4i", 0.3114, 0, 0.2848]]}}, "notes_on_the_results": {"notes": ["The states at the Fermi level are averaged over about 0.1 eV. Its bands overlap so little that this average may be what gives it most of them, so they and the Sommerfeld coefficient are only rough.", "DFT often gives a metal weak moments that the real one lacks, so this one's may not be real.", "It has no gap, as the valence and conduction bands overlap, by at least 0.14 eV.", "Its bands and formation energy have no values with spin–orbit coupling, since the further runs for that didn't find the crystal's magnetic state again. Those runs have no gap, with the coupling or without it."]}, "run_times": {"relaxation_and_ground_state": ["The learned potential PET-MAD, first guess at the structure, which DFT may not use (11 atoms): 32 s on 4 vCPUs (AMD EPYC).", "r²SCAN single point (11 atoms, 24 k-points, spin-polarised): 26 s on 4 vCPUs (AMD EPYC).", "r²SCAN single point, 16 runs (light settings): from 9 s (11 atoms, 100 k-points) to 57 s (22 atoms, 60 k-points, spin-polarised) on 16 vCPUs (AMD EPYC), summing to 7.7 min.", "r²SCAN relaxation, 3 runs (spin-polarised): from 32 s (11 atoms, 200 k-points, 2 steps) to 72 s (22 atoms, 100 k-points, 5 steps) on 16 vCPUs (AMD EPYC), summing to 2.3 min.", "r²SCAN single point with band energies, 3 runs (22 atoms, 100 k-points, spin-polarised): from 93 s (bands at 30 k-points) to 2.3 min (bands at 92 k-points) on 16 vCPUs (AMD EPYC), summing to 5.6 min.", "r²SCAN single point with density of states, 2 runs (22 atoms, 18 k-points, 144-point k-mesh for the density of states, spin-polarised): 3.5 to 7.8 min each on 16 vCPUs (AMD EPYC).", "r²SCAN+SOC single point with density of states (22 atoms, 18 k-points, 144-point k-mesh for the density of states): 20 min on 16 vCPUs (AMD EPYC).", "r²SCAN+SOC single point with band energies (22 atoms, 18 k-points, bands at 15 k-points): 1.8 min on 16 vCPUs (AMD EPYC).", "Together these used 13 vCPU-hours."]}}